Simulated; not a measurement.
{"formula": "CsH2ICl8", "space_group": "P-1", "property": "refractive index and optical absorption", "method": {"name": "r²SCAN+rVV10 by independent particles, moved to HSE06's gap, without excitons, local fields, phonons or spin–orbit coupling", "program": "dft", "known_error": "In our tests on 54 crystals with direct gaps over 1.2 eV, it missed the refractive index measured below the gap by 3% on average, while Abbe numbers were about a quarter too high, and absorption near the edge was often only half the measured."}, "notes": ["If p, d or f levels of I form a band edge, spin–orbit coupling mixes them, which can brighten a weak or forbidden transition, though not one that parity forbids, and can shrink the spread between polarisations.", "The onsets share the error of HSE06's gap. In our tests on 150 semiconductors to which it gave 1 to 4 eV, HSE06 missed the measured gap by 0.3 eV on average, and was up to about 1 eV too narrow in ionic ones.", "Coordinates of k are in the reciprocal axes of the conventional cell.", "The remaining notes are on the crystal's structure and ground state.", "The gap of a halide in r²SCAN+rVV10 is typically 25 to 35% too narrow, by our tests.", "With spin–orbit coupling a gap in r²SCAN+rVV10 is usually too narrow, so it needn't be nearer the real one than the gap without."], "caution": "Some of these results are doubtful; see the notes after them.", "values": {"refractive_index_at_long_wavelengths": 2.08, "electronic_permittivity": 4.33, "refractive_index_at_589_nm": 2.25, "refractive_index_at_589_nm_by_polarisation": {"at 26° from b": 2.23, "at 34° from a": 2.26, "nearly perpendicular to the ab plane": 2.27}, "birefringence_at_long_wavelengths": 0.045, "birefringence_at_589_nm": 0.042, "abbe_number": 6.8, "onset_of_direct_absorption_at_1_per_μm_eV": 3.05, "onset_above_band_gap_eV": 0.0, "onset_of_direct_absorption_at_10_per_μm_eV": 3.13, "direct_absorption_at_589_nm_per_μm": 0, "efficiency_of_an_ideal_solar_cell_0.5_μm_thick_by_direct_absorption_percent": 4.0}, "structure": {"cell": {"a": 6.399, "b": 6.32, "c": 8.951, "alpha": 91.04, "beta": 61, "gamma": 81.38}, "sites": [["Cs", "1a", 0, 0, 0], ["H", "2i", 0.546, 0.6066, 0.2716], ["I", "1b", 0, 0, 0.5], ["Cl", "2i", 0.0085, 0.3133, 0.6668], ["Cl", "2i", 0.3158, 0.1134, 0.2289], ["Cl", "2i", 0.3221, 0.7775, 0.5438], ["Cl", "2i", 0.3273, 0.4507, 0.8928]], "relaxed_in": "r²SCAN+rVV10", "starting_structure": "a calculated one from the Alexandria database"}, "ground_state": {"method": "r²SCAN+rVV10", "program": "dft", "energy_above_hull_meV_per_atom": 8, "magnetic_order": "none"}, "notes_on_the_results": {"notes": ["Every transition is moved up by 0.50 eV, which makes the least direct gap 3.05 eV, as in HSE06. That is also its band gap, to within 0.02 eV.", "The transition across r²SCAN+rVV10's least direct gap, at the zone-boundary point k = (0, 0.5, −0.5), is weak: its Kane energy 2|p|²/m is 0.99 eV, as a mean over polarisations. The first transition at that point whose mean Kane energy is 1 eV or more lies 0.30 eV higher. But absorption is strong just above that gap, so the transition across the least direct gap doesn't describe the edge.", "Some polarisation reaches 1 per μm at 3.05 eV, and at 3.32 eV all of them do, a spread of 0.28 eV. The first polarisation lies at 26° from a and the last at 44° from b, 89° apart.", "Up to 10 eV, the mean ε₂, smoothed by 0.1 eV, has peaks of 8.4 at 3.6 eV and 7.7 at 5.6 eV.", "Sunlight (AM1.5G) offers 1.6 mA/cm² above the band gap of 3.04 eV, of which a film 500 nm thick on a mirror, with no reflection at its front, absorbs 1.6. With only the radiative loss of a perfect absorber with that gap, a film's efficiency would be 4.0%.", "Spin–orbit coupling, which is left out, narrows the least direct gap by 0.27 eV, and may move the onsets by as much.", "The remaining notes are on the crystal's structure and ground state.", "The crystal's relaxation moved far from the starting structure.", "The crystal's strongest bonds, judged by their lengths, formed layers before its relaxation, and now form a three-dimensional network."]}, "run_times": {"this_property": ["HSE06 single point with band energies (12 atoms, 40 k-points, bands at 5 k-points): 24 s on 16 vCPUs (Intel Xeon).", "r²SCAN+rVV10 single point with independent-particle optics (12 atoms, 60 k-points, 99 bands, k·p interpolation between the k-points): 40 s on 16 vCPUs (Intel Xeon).", "r²SCAN+rVV10 single point with independent-particle optics (12 atoms, 60 k-points, 1 k-point for the optics, 25 empty bands): 16 s on 16 vCPUs (Intel Xeon).", "Together these used 21 vCPU-minutes."]}}